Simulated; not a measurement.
{"formula": "CaNi4In2", "space_group": "I4/mcm", "property": "Bader charges", "method": {"name": "r²SCAN, with Bader's analysis of the density", "program": "our DFT code", "known_error": "In our tests on over 100 crystals, our DFT code's and VASP's mean charges of an element differed by 0.01 e in the median, and by about 0.3 e at most, in perchlorates, where our DFT code's match a calculation with all the electrons."}, "notes": ["A Bader charge is not an oxidation state: in a salt it's usually smaller, and in an alloy it also counts how the atoms share the space.", "Our own script averages the atoms' charges, and gives any maximum of the density on a bond between two like atoms of a non-metal or metalloid to those atoms.", "Electrons between the atoms, as in an electride, count as an atom's unless the density has a maximum there."], "values": {"mean_charges_e": {"Ca": 1.38, "Ni": -0.42, "In": 0.15}, "mean_basin_volumes_Å3": {"Ca": 14.2, "Ni": 15.0, "In": 20.3}}, "structure": {"cell": {"a": 7.626, "c": 7.894}, "sites": [["Ca", "4a", 0, 0, 0.25], ["Ni", "16l", 0.1354, 0.6354, 0.1671], ["In", "8h", 0.3379, 0.8379, 0]], "relaxed_in": "r²SCAN", "starting_structure": "a calculated one, made by putting other elements into a structure from the Materials Project or the Crystallography Open Database and relaxing it with the learned potential PET-OMat"}, "ground_state": {"method": "r²SCAN", "program": "our DFT code", "energy_above_hull_meV_per_atom": 51, "magnetic_order": "none"}, "run_times": {"this_property": ["Our DFT code, r²SCAN single point with Bader charges (14 atoms, 8×8×8 k-mesh): 46 s on 4 vCPUs (AMD EPYC)."]}}